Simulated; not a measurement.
{"formula": "Mg3O(OH)4", "space_group": "P-3m1", "property": "relaxed structure and formation energy", "method": {"name": "r²SCAN+rVV10", "program": "dft", "known_error": "On layered crystals in our tests, it missed measured formation enthalpies by 0.08 eV per atom and volumes by 1.9% on average. Its competing phases and elements may have used any of our builds. Put on one zero, their energies agreed within 0.13 meV per atom in nine of ten, but about one magnetic run in fifty ended in another state."}, "notes": ["A learned potential took the relaxation's first steps, and DFT finished it. No distortion of lower symmetry was looked for, except any that an order of spins or orbitals brings, so the crystal may be unstable against one.", "The hull is built from a list of measured and predicted phases of these elements, in the same method. Most of those were relaxed by a learned potential and then loosely by DFT, which in a few left the potential's cell as it was.", "The formation energy leaves out zero-point energy, which matters with so much hydrogen.", "A label such as Mg1 counts that element's sites, in the structure's order.", "The formation energy is relative to hcp Mg, O₂ molecules and H₂ molecules.", "Our list of phases has no other structure of this formula, so none was compared.", "The gap in r²SCAN+rVV10 is typically 20 to 30% too narrow, by our tests."], "values": {"formation_energy_eV_per_atom": -2.077, "energy_above_hull_meV_per_atom": 17, "cohesive_energy_eV_per_atom": 4.5, "band_gap_eV": 4.75, "gap_is_direct": true, "least_direct_gap_eV": 4.75, "density_g_per_cm3": 2.66, "volume_Å3_per_atom": 8.16, "magnetic_order": "none", "dimensions_of_bonding": 2, "is_polar": false, "nearest_neighbours_Å": {"O–H": 0.96, "Mg–O": 2.06}, "neighbours": {"Mg1": "6 O at 2.06 Å [MgO₆ octahedron, angles 83 to 97°]", "Mg2": "6 O (3 at 2.06 and 3 at 2.15 Å) [MgO₆ octahedron, angles 86 to 97°]", "O1": "6 Mg at 2.15 Å", "O2 and O3": "1 H at 0.96 Å and 3 Mg at 2.06 Å", "H1 and H2": "1 O at 0.96 Å, facing 3 O at 2.46 Å (O–H···O 134°)"}, "shortest_distances_of_other_pairs_Å": {"Mg–Mg": 3.0}, "lowest_mixture_of_other_formulas": [{"formula": "Mg(OH)2", "space_group": "P-3m1", "share_of_atoms": 0.833, "formation_energy_eV_per_atom": -1.908, "structure_is_from": "the Materials Project"}, {"formula": "MgO", "space_group": "Fm-3m", "share_of_atoms": 0.167, "formation_energy_eV_per_atom": -3.026, "structure_is_from": "the Materials Project"}], "energy_above_that_mixture_meV_per_atom": 17}, "structure": {"cell": {"a": 3.078, "c": 11.932}, "sites": [["Mg", "1a", 0, 0, 0], ["Mg", "2d", "1/3", "2/3", 0.3988], ["O", "1b", 0, 0, 0.5], ["O", "2d", "1/3", "2/3", 0.0878], ["O", "2d", "1/3", "2/3", 0.6889], ["H", "2d", "1/3", "2/3", 0.1681], ["H", "2d", "1/3", "2/3", 0.7693]], "relaxed_in": "r²SCAN+rVV10", "before_relaxation": {"source": "a calculated one from the Materials Project", "space_group": "P-3m1", "cell": {"a": 3.082, "c": 11.914}, "sites": [["Mg", "1a", 0, 0, 0], ["Mg", "2d", "1/3", "2/3", 0.3982], ["O", "1b", 0, 0, 0.5], ["O", "2d", "1/3", "2/3", 0.0879], ["O", "2d", "1/3", "2/3", 0.6898], ["H", "2d", "1/3", "2/3", 0.1685], ["H", "2d", "1/3", "2/3", 0.7706]]}}, "notes_on_the_results": {"notes": ["Through its 6 O, Mg1 shares edges with 6 Mg. Through its 6 O, Mg2 shares edges with 9 Mg, and corners with 3 Mg (Mg–O–Mg 180°).", "The strongest bonds, judged by their lengths, form layers, and the shortest contact between those is H–H at 1.93 Å. Between atoms other than H it is O–O at 3.20 Å.", "The relaxed crystal is itself among the listed phases, one from the Materials Project, and the Materials Project or the COD lists a sample in its space group.", "No moments survive from a start with parallel spins.", "The band gap is direct, at Γ."]}, "run_times": {"relaxation_and_ground_state": ["r²SCAN+rVV10 single point (12 atoms, 144 k-points, spin-polarised): 6 s on 4 vCPUs (Intel Xeon 6975P-C).", "r²SCAN+rVV10 relaxation (12 atoms, 144 k-points, 8 steps): 8 s on 16 vCPUs (AMD EPYC).", "r²SCAN+rVV10 relaxation (12 atoms, 576 k-points, 2 steps): 14 s on 4 vCPUs (Intel Xeon Platinum 8375C).", "r²SCAN+rVV10 single point with band energies, 2 runs (12 atoms, 144 k-points): 4 s (bands at 4 k-points) and 8 s (bands at 95 k-points) on 4 vCPUs (Intel Xeon 6975P-C).", "Together these used 4.3 vCPU-minutes."]}}